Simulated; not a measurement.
{"formula": "C14H8CuN4S2", "space_group": "C2/c", "property": "effective masses", "method": {"name": "r²SCAN+rVV10 without spin–orbit coupling or phonons, as the bare bands' conductivity masses, averaged over each edge's carriers at 300 K", "program": "The DFT code and BoltzTraP2 26.3.1"}, "notes": ["A carrier's mass is the harmonic mean over directions.", "The distance to the next band is the least at one k-point, among the states within 0.1 eV of the edge.", "A density-of-states mass is that of one band with both spins which would hold as many carriers.", "The moments are held in their order, which a real crystal may have lost at 300 K. Another order, even of nearly the same energy, can halve or double a heavy mass.", "Values are capped at 50 mₑ. A heavier mass is only rough, and the interpolation's noise can make it far too light.", "Coordinates of k are in the reciprocal axes of the conventional cell.", "The remaining notes are on the crystal's structure and ground state.", "Without a U, the gap in r²SCAN+rVV10 of a compound with moments on an open d shell can be several times too narrow.", "r²SCAN+rVV10 can choose the wrong magnetic order, or give one to a crystal that really has none."], "caution": "Some of these results are doubtful; see the notes after them.", "values": {"electron_mass_mₑ": "over 50", "electron_masses_by_direction_mₑ": {"at 11° from [10−1]": "over 50", "at 7° from [101]": "over 50", "along b": "over 50"}, "electron_density_of_states_mass_mₑ": 15, "effective_density_of_conduction_states_at_300_K_per_cm3": 1.4e+21, "conduction_bottom_at": "zone-boundary point k = (1, 0, 0)", "distance_to_the_next_conduction_band_of_its_spin_eV": 0.0, "distance_to_the_conduction_bottom_of_the_other_spin_eV": 0.7, "hole_mass_mₑ": 13, "hole_masses_by_direction_mₑ": {"at 9° from the normal to the bc plane": 6.6, "along b": 22, "at 9° from c": 25}, "hole_density_of_states_mass_mₑ": 6.3, "effective_density_of_valence_states_at_300_K_per_cm3": 4e+20, "valence_top_at": "Γ", "distance_to_the_next_valence_band_of_its_spin_eV": 0.0, "distance_to_the_valence_top_of_the_other_spin_eV": 0.2}, "structure": {"cell": {"a": 13.814, "b": 10.087, "c": 10.305, "beta": 113.07}, "sites": [["Cu", "4e", 0, 0.1167, 0.25], ["C", "8f", 0.0363, 0.3698, 0.7206], ["C", "8f", 0.0375, 0.388, 0.2186], ["C", "8f", 0.0752, 0.4911, 0.6881], ["C", "8f", 0.1118, 0.0639, 0.6129], ["C", "8f", 0.1393, 0.2648, 0.1318], ["C", "8f", 0.1489, 0.5021, 0.1253], ["C", "8f", 0.1805, 0.38, 0.0974], ["N", "8f", 0.0705, 0.0141, 0.6808], ["N", "8f", 0.0693, 0.2685, 0.1904], ["H", "8f", 0.0653, 0.2771, 0.6966], ["H", "8f", 0.1629, 0.1672, 0.1113], ["H", "8f", 0.1796, 0.4071, 0.5995], ["H", "8f", 0.2382, 0.3726, 0.0506], ["S", "8f", 0.1714, 0.135, 0.524]], "relaxed_in": "r²SCAN+rVV10", "starting_structure": "a measured one from the Crystallography Open Database"}, "ground_state": {"method": "r²SCAN+rVV10", "program": "dft", "energy_above_hull_meV_per_atom": 228, "magnetic_order": "ferromagnetic", "kind_of_order_is_decided_in_this_method": false}, "notes_on_the_results": {"notes": ["Electrons, whose edge lies at the zone-boundary point k = (1, 0, 0): 91 mₑ at 11° from [10−1], 490 at 7° from [101] and 510 along b, with a harmonic mean of 200. Their density-of-states mass, that of one band with both spins which would hold as many carriers as all their valleys do, is 14.7 mₑ. At the edge's own wavevector, the next band of its spin lies 0.02 eV higher. Among the states within 0.1 eV of the edge, that vertical distance falls to zero. The other spin's edge lies about 0.70 eV higher.", "HSE06 puts the conduction bottom at Γ, so the electrons' masses may differ from these.", "HSE06 puts the valence top at zone-boundary point k = (0.5, 0.5, −0.5), so the holes' masses may differ from these.", "The gap of these bands, 1.21 eV, is well under HSE06's, 2.96, but HSE06 can overstate the gaps of such compounds, so either may be the nearer.", "A check of the slopes at some points suggests that the interpolation makes the electrons about 10% too heavy.", "The remaining notes are on the crystal's structure and ground state.", "The magnetic order is undecided, since the lowest states are too close to rank with confidence.", "The gap depends on the order: in r²SCAN+rVV10 and on the same k-points, another state, with opposed spins and no net moment, has a gap that is 0.06 eV wider."], "on_the_method": {"known_error": "We have no test on magnets or on crystals of molecules or on bands as narrow as its electrons' and holes', whose masses depend strongly on the functional, and whose real carriers often hop as small polarons."}}, "run_times": {"this_property": ["r²SCAN+rVV10 single point with band energies, 5 runs (58 atoms, 60 k-points, spin-polarised): from 30 s (bands at 28 k-points) to 4.7 min (bands at 320 k-points) on 16 vCPUs, summing to 15 min.", "BoltzTraP2, band interpolation and Boltzmann transport (58 atoms, 9 bands, 219 irreducible k-points): 4 s on 4 vCPUs (Intel Xeon).", "Together these used 4.0 vCPU-hours."]}}